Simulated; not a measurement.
{"formula": "RbSrUBr6", "space_group": "P-31c", "property": "refractive index and optical absorption", "method": {"name": "r²SCAN+U by independent particles, moved to HSE06's gap, without excitons, local fields, phonons or spin–orbit coupling", "program": "dft", "known_error": "We have no test on magnets, and in our tests on 54 other crystals with direct gaps over 1.2 eV, it missed the refractive index measured below the gap by 3% on average."}, "notes": ["In a magnet one shift for all transitions is crude, and those within an ion's own shell, which colour many such crystals, are missing. With uranium, spin–orbit coupling could lower the edge by anything from almost nothing to about 1.2 eV, and no value from this spectrum is corrected for that. If p, d or f levels of uranium form a band edge, spin–orbit coupling mixes them, which can brighten a weak or forbidden transition, though not one that parity forbids. r²SCAN+U misplaces the f levels of uranium, so the transitions from or to them are unreliable.", "Spin–orbit coupling, which is left out, splits a partly filled f shell, and may change the gap and this spectrum markedly.", "The onsets share the error of HSE06's gap. We have no test on such magnets, and in our tests on four magnetic dioxides of actinides HSE06 missed the measured gap by 0.3 eV on average.", "The remaining notes are on the crystal's structure and ground state.", "The ground state's moments on uranium are the spins alone, without the orbital moments that spin–orbit coupling brings. The real moments on uranium, and their order, may be quite different, or they may vanish.", "In our tests on UO₂, CeO₂ and CeF₃, the gap in r²SCAN+U was about 1 to 3 eV too narrow (against the measured gaps in Chen and Kaltsoyannis, J. Phys. Chem. C 126, 11426, 2022; Lukens et al., Chemical Science, 2023; and Itoh et al., Journal of Luminescence, 2009).", "With spin–orbit coupling a gap in r²SCAN+U is usually too narrow, so it needn't be nearer the real one than the gap without.", "r²SCAN+U can choose the wrong magnetic order, or give one to a crystal that really has none."], "caution": "The crystal's structure or ground state is in some doubt; see the notes after the results.", "values": {"refractive_index_at_long_wavelengths": 1.69, "electronic_permittivity": 2.86, "refractive_index_at_589_nm": 1.73, "refractive_index_at_589_nm_by_polarisation": {"across c": 1.74, "along c": 1.72}, "birefringence_at_long_wavelengths": 0.019, "birefringence_at_589_nm": 0.021, "abbe_number": 22, "onset_of_direct_absorption_at_1_per_μm_eV": 3.3, "onset_above_band_gap_eV": 0.01, "onset_of_direct_absorption_at_10_per_μm_eV": 3.59, "direct_absorption_at_589_nm_per_μm": 0, "efficiency_of_an_ideal_solar_cell_0.5_μm_thick_by_direct_absorption_percent": 1.8}, "structure": {"cell": {"a": 7.825, "c": 14.379}, "sites": [["Rb", "2b", 0, 0, 0], ["Sr", "2c", "1/3", "2/3", 0.25], ["U", "2d", "2/3", "1/3", 0.25], ["Br", "12i", 0.0117, 0.3749, 0.6336]], "relaxed_in": "r²SCAN+U (U = 1 eV on uranium)", "starting_structure": "a calculated one from the Alexandria database"}, "ground_state": {"method": "r²SCAN+U", "program": "dft", "energy_above_hull_meV_per_atom": 29, "magnetic_order": "ferromagnetic", "kind_of_order_is_decided_in_this_method": false}, "notes_on_the_results": {"notes": ["Every transition is moved up by 0.71 eV, which makes the least direct gap 3.30 eV, as in HSE06. That is also its band gap, to within 0.02 eV.", "The transition across r²SCAN+U's least direct gap, at M, is weak: its Kane energy 2|p|²/m is 0.08 eV, as a mean over polarisations (0.08 across c and 0.07 along c). Several states lie at each end, and the Kane energy is summed over those at one end. The first transition at that point whose mean Kane energy is 1 eV or more lies 2.95 eV higher.", "Up to 10 eV, the mean ε₂, smoothed by 0.1 eV, has peaks of 1.2 at 3.7 eV, 3.6 at 7.0 eV and 4.1 at 8.6 eV.", "The remaining notes are on the crystal's structure and ground state.", "The magnetic order is undecided, since the lowest states are too close to rank with confidence. The spins lie 7.8 Å or more apart and hardly couple, so they would be paramagnetic at all but the lowest temperatures."]}, "run_times": {"this_property": ["HSE06 single point with band energies (18 atoms, 12 k-points, bands at 3 k-points, spin-polarised): 6.9 min on 16 vCPUs (Intel Xeon).", "HSE06 single point with band energies (18 atoms, 12 k-points, bands at 3 k-points, spin-polarised): 4.5 min on 32 vCPUs (Intel Xeon).", "PBEsol+U single point, 5 runs (18 atoms, 4 k-points, spin-polarised): 14 s to 3.8 min each on 4 vCPUs (Intel Xeon), summing to 9.5 min.", "PBEsol+U search for the lowest filling of the orbitals (18 atoms, 4 k-points, spin-polarised, light settings): 4.0 min on 4 vCPUs (Intel Xeon).", "r²SCAN+U single point with independent-particle optics, 2 runs (18 atoms, 75 k-points, spin-polarised): 76 s (1 k-point for the optics, 82 empty bands) and 26 min (160 empty bands, k·p interpolation between the k-points) on 16 vCPUs (Intel Xeon).", "Together these used 12 vCPU-hours."]}}